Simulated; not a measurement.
{"film": "amorphous Ge₂As₃Se₅", "guest": "Os", "charge": "0", "method": "Plane-wave PAW DFT in our DFT code, at Γ, in fixed periodic cells with one added atom of the guest. Many starts were proposed by a learned potential, and r²SCAN found every structure here, with a cutoff of 330 eV, coarse grids and a held total spin. Energies are single points at those structures, with a free spin and the program's search for lower electronic states, in r²SCAN, r²SCAN+rVV10 and PBEsol at 570 eV, and in HSE06 and DD-PBE0 at 510 eV. (The cutoffs are smooth, and the program's warnings quote their upper ends, 10% higher.) Another method may prefer another site, spin or path than r²SCAN's. DD-PBE0 is PBE0 with 1/ε∞ of exact exchange, here 0.14. A full shell with a wide gap was tested for a magnetic state only in r²SCAN. There is no spin–orbit coupling, and no thermal or zero-point term. A cell's highest filled and lowest empty Kohn–Sham levels are given where they lie at the guest, shifted for its images, which can put them outside the gap.", "cells": "The film is modelled by 6 periodic cells, with no surface, which were chosen from 10 for a low energy and a wide gap. First a learned NEP potential quenched them from the melt at a median rate of about 0.5 K/ps under 0.3 GPa, and the learned PET-MAD-S 1.6 annealed those. r²SCAN, in an earlier build of our DFT code, then aged each by keeping whichever of over 100 local disturbances lowered it, and r²SCAN+rVV10 relaxed it to zero stress. This record uses 2 of them.", "check_against_measurements": "This film and charge haven't been checked. In the method's main check, which it missed, singly charged ions' barriers in SiO₂ and As₂Se₃ were about a quarter too low. Six looser comparisons were from 56% too low to 31% too high, and four disputed or doubtful measurements were missed by factors of 2 to 9.", "known_errors": "Cells' barriers scatter by a median 21% of their mean. A missed chain leaves a barrier too high, and a missed site too low. Searched twice as hard from another seed, 11 barriers under 2.8 eV moved by a mean of 7% (37% at worst). Higher ones are usually too high: 11 moved by a mean of 12% (39% at worst), mostly downwards. The RPA, at r²SCAN's structures, differed from 113 full shells' barriers by a mean of 4%, and VASP's r²SCAN from 14 barriers by 1%. In cells four times as large, 9 barriers at charge +1 moved by a mean of 1.4%, and 3 other saddles weren't found again. Real films have rarer and deeper traps, and other defects, than a few small cells do.", "film_alone": {"atoms_in_a_cell": {"As": 30, "Ge": 20, "Se": 50}, "density_g_per_cm3": 4.48, "r²SCAN_permittivity_at_Γ_as_a_median_of_three_cells": {"static": 9.21, "optical": 6.99}, "gap_at_Γ_eV": {"r²SCAN": 1.32, "r²SCAN+rVV10": 1.31, "PBEsol": 1.06, "HSE06": 1.78, "DD-PBE0": 1.85}, "flaws_summed_over_these_cells": {"As with 4 bonds": 1, "Ge with 3 bonds": 2, "Ge with 2 bonds": 2, "Se with 3 bonds": 3, "Se with 1 bonds": 2}}, "definitions": "A cell's barrier is the highest top on the lowest chain of hops found that takes the guest from its lowest site to a site at least 10 Å away, and counts from the lowest site. The search, in r²SCAN, pulled the guest from the low sites in many directions, ran elastic bands between some of them, converged the saddles that mattered, and relaxed to both sides of each. The other methods were run only at the first site and r²SCAN's one or two highest tops, so they can miss their own highest. It's that atom's own barrier, with no field and no other defect. The charge is the whole cell's, and the barrier has no correction for its images. The film's strain energy is that of its atoms as they stand, with the guest taken away, over the untouched film. Its lasting change compares the last site with the first, each emptied and relaxed. Two of the film's atoms count as bonded up to 0.33 Å over their covalent radii's sum, unless both are Si, Ge, B or P and they share two or more N, O or C neighbours. A bond is listed as broken or made only if their distance also changes by over 0.5 Å, and a metal's contacts with metals, Si or Ge aren't listed.", "this_charge's_mean_energy_over_the_stablest_at_mid-gap_eV": {"r²SCAN": 0.0, "HSE06": 0.0}, "methods_spread_percent_of_r²SCAN's": 33, "methods_agree_on_the_cells'_order": false, "by_cell": {"cell 1": {"search": "5 paths that a learned potential proposed, 330 pulls (139 of them drawing together atoms of the film that had lost a bond) and 24 bands met 332 sites and 34 converged saddles, in 31,348 force calls, of which the last 4,438 gained little or nothing.", "r²SCAN": {"lowest_site": {"film's_bonds_changed": {"broken": {"As–Se": 1, "As–As": 1}, "made": {"As–Se": 1}}, "neighbours_Å": "Ge 2.39, Se 2.49, As 2.50, Se 2.50, Se 2.51, Se 2.56", "guest's_Bader_charge_e": 0.16, "cell's_moment_μB": 0, "film's_strain_energy_eV": 2.12, "atoms_within_3.6_Å_of_the_guest_xyz": "Ge -1.06 2.14 0.01; Se -2.13 -1.18 -0.53; As 1.35 -2.00 -0.63; Se 2.16 0.71 1.06; Se 0.61 0.44 -2.40; Se -0.86 -1.13 2.13; Ge -0.72 -3.16 -1.09"}, "highest_top": {"distance_from_the_lowest_site_Å": 5.8, "film's_bonds_changed_since_then": {"broken": {"As–Se": 2, "Ge–Se": 1}, "made": {"As–Se": 2, "Ge–Se": 1}}, "neighbours_Å": "Se 2.33, As 2.36, As 2.40, As 2.47, As 3.03, As 3.07", "guest's_Bader_charge_e": -0.04, "cell's_moment_μB": 0, "film's_strain_energy_eV": 2.75, "atoms_within_3.6_Å_of_the_guest_xyz": "Se -0.14 0.41 -2.29; As -2.31 -0.13 0.49; As 0.55 2.27 0.55; As 1.19 -1.63 1.43; As 0.16 -3.01 -0.30; As 1.09 -1.72 -2.29; As -0.84 0.75 3.30"}, "hops": [{"top_eV": 1.7, "neighbours_at_the_top_Å": "As 2.30, Se 2.36, Ge 2.37, Se 2.38", "next_site_eV": 0.1, "neighbours_there_Å": "Ge 2.39, Se 2.43, As 2.47, Se 2.47, Se 2.57, As 2.65", "guest_moves_Å": 1.7, "film's_largest_move_Å": 1.8, "lesser_sites_passed": 1}, {"top_eV": 2.08, "neighbours_at_the_top_Å": "As 2.40, Se 2.42, Se 2.44, Ge 2.44, As 2.49", "next_site_eV": 0.43, "neighbours_there_Å": "Ge 2.44, As 2.46, Se 2.48, As 2.49, As 2.50, Se 2.59", "guest_moves_Å": 1.3, "film's_largest_move_Å": 2.2, "lesser_sites_passed": 4}, {"top_eV": 1.4, "top_is": "the highest point of a pull or a band, as no saddle converged", "neighbours_at_the_top_Å": "Se 2.39, As 2.40, As 2.44, Se 2.46, As 2.57, Ge 2.84", "next_site_eV": 0.11, "neighbours_there_Å": "As 2.42, As 2.45, As 2.49, Se 2.53, As 2.57, Se 2.62, As 2.63", "guest_moves_Å": 2.1, "film's_largest_move_Å": 1.8, "lesser_sites_passed": 2}, {"top_eV": 2.19, "neighbours_at_the_top_Å": "Se 2.33, As 2.36, As 2.40, As 2.47, As 3.03, As 3.07", "next_site_eV": 0.5, "neighbours_there_Å": "Ge 2.32, As 2.41, As 2.48, As 2.49, Se 2.60, As 2.66", "guest_moves_Å": 3.2, "film's_largest_move_Å": 1.2, "lesser_sites_passed": 6}, {"top_eV": 1.98, "neighbours_at_the_top_Å": "Ge 2.32, As 2.40, As 2.46, Ge 2.56, As 2.62, As 3.03", "next_site_eV": 0.48, "neighbours_there_Å": "Ge 2.38, Ge 2.44, As 2.53, As 2.53, Se 2.56, Se 2.57, As 2.65", "guest_moves_Å": 2.5, "film's_largest_move_Å": 1.9, "lesser_sites_passed": 3}, {"top_eV": 1.8, "neighbours_at_the_top_Å": "Ge 2.36, Se 2.50, Ge 2.50, Se 2.56, As 2.60, As 2.60, Se 2.94", "next_site_eV": 1.73, "neighbours_there_Å": "Ge 2.37, Se 2.51, Ge 2.51, Se 2.59, As 2.59, As 2.60, Se 2.64", "guest_moves_Å": 0.5, "film's_largest_move_Å": 1.0, "lesser_sites_passed": 1}], "film's_bonds_changed_at_the_end": {"broken": {"As–Se": 1, "Ge–Se": 1}, "made": {"As–Se": 1, "Ge–Se": 2}}, "lasting_change_in_the_film_eV": 0.19}}, "cell 2": {"search": "6 paths that a learned potential proposed, 188 pulls (53 of them drawing together atoms of the film that had lost a bond) and 13 bands met 141 sites and 25 converged saddles, in 15,635 force calls, of which the last 4,433 gained little or nothing.", "r²SCAN": {"lowest_site": {"film's_bonds_changed": {"broken": {"As–As": 1, "As–Se": 2}, "made": {"As–Se": 2}}, "neighbours_Å": "As 2.46, As 2.49, Se 2.53, As 2.55, Se 2.56, Se 2.56, Se 2.73", "guest's_Bader_charge_e": 0.2, "cell's_moment_μB": 0, "film's_strain_energy_eV": 2.34, "atoms_within_3.6_Å_of_the_guest_xyz": "As -1.83 -1.47 -0.73; As 0.31 -0.99 2.26; Se -1.31 1.71 1.34; As -0.94 1.81 -1.52; Se 0.70 0.36 -2.43; Se 1.03 -2.31 0.39; Se 2.26 1.42 0.59; As -3.02 0.43 -1.81"}, "highest_top": {"distance_from_the_lowest_site_Å": 5.2, "film's_bonds_changed_since_then": {"broken": {"As–Se": 3}, "made": {"As–As": 1, "As–Se": 2}}, "neighbours_Å": "As 2.29, Se 2.40, Se 2.41, Se 2.46, Ge 2.99", "guest's_Bader_charge_e": 0.12, "cell's_moment_μB": 0, "highest_filled_level": {"over_the_film's_valence_edge_eV": 0.09, "share_on_the_guest": 0.31}, "film's_strain_energy_eV": 2.36, "atoms_within_3.6_Å_of_the_guest_xyz": "As -0.92 1.65 1.28; Se 1.21 1.67 -1.23; Se 0.43 -1.49 1.84; Se -0.31 -1.37 -2.02; Ge -2.43 -1.56 -0.80"}, "hops": [{"top_eV": 0.92, "neighbours_at_the_top_Å": "Se 2.44, As 2.46, As 2.48, As 2.49, Se 2.67, Se 2.72", "next_site_eV": 0.31, "neighbours_there_Å": "As 2.44, Se 2.49, As 2.50, As 2.50, Se 2.59, Se 2.65, Se 2.79", "guest_moves_Å": 0.6, "film's_largest_move_Å": 2.3}, {"top_eV": 1.68, "top_is": "the highest point of a pull or a band, as no saddle converged", "neighbours_at_the_top_Å": "As 2.39, As 2.46, Se 2.49, Se 2.50, Se 2.54, Se 2.70", "next_site_eV": 0.68, "neighbours_there_Å": "As 2.23, As 2.46, Se 2.48, Se 2.52, Se 2.59, Se 2.63", "guest_moves_Å": 1.0, "film's_largest_move_Å": 1.3, "lesser_sites_passed": 3}, {"top_eV": 1.98, "neighbours_at_the_top_Å": "Se 2.31, As 2.34, Se 2.42, Se 2.53, As 2.73", "next_site_eV": 0.75, "neighbours_there_Å": "As 2.33, Se 2.33, Se 2.42, Se 2.48, Se 2.55", "guest_moves_Å": 2.8, "film's_largest_move_Å": 2.6}, {"top_eV": 2.0, "top_is": "the highest point of a pull or a band, as no saddle converged", "neighbours_at_the_top_Å": "As 2.31, Se 2.35, Se 2.43, Se 2.50", "next_site_eV": 1.33, "neighbours_there_Å": "As 2.30, Se 2.46, Se 2.49, Se 2.51, Se 2.53", "guest_moves_Å": 2.4, "film's_largest_move_Å": 1.9, "lesser_sites_passed": 3}, {"top_eV": 2.55, "neighbours_at_the_top_Å": "As 2.29, Se 2.40, Se 2.41, Se 2.46, Ge 2.99", "next_site_eV": 0.92, "neighbours_there_Å": "Se 2.40, Ge 2.40, As 2.41, Se 2.45, Se 2.54, Se 2.61", "guest_moves_Å": 4.9, "film's_largest_move_Å": 2.1, "lesser_sites_passed": 11}, {"top_eV": 1.62, "neighbours_at_the_top_Å": "As 2.40, Ge 2.42, Se 2.44, Se 2.50, Se 2.54, Se 3.15", "next_site_eV": 1.6, "neighbours_there_Å": "As 2.40, Ge 2.45, Se 2.45, Se 2.53, Se 2.56, Se 2.75", "guest_moves_Å": 1.0, "film's_largest_move_Å": 1.3, "lesser_sites_passed": 2}], "film's_bonds_changed_at_the_end": {"broken": {"As–Se": 2, "Ge–Se": 1}, "made": {"As–As": 1, "As–Se": 3}}, "lasting_change_in_the_film_eV": 0.19}}}, "doubts": ["Some of these results are doubtful; see the notes after them."], "notes_on_the_results": {"doubts": ["At the lowest site in cell 1, the guest binds to or undoes a flaw of the cell's own (As with 4 bonds, Ge with 2 bonds, Se with 1 bonds), which may hold some of the charge, and may be rarer in a real film.", "At the lowest site in cell 2, the guest binds to or undoes a flaw of the cell's own (Se with 1 bonds), which may hold some of the charge, and may be rarer in a real film."]}, "run_times": ["further relaxations at one charge, in r²SCAN at the searches' cutoff, in our DFT code, 2 runs (101 atoms): 241 to 465 s each on one H100.", "a stretch of the search for hops, in r²SCAN at the searches' cutoff, in our DFT code, 6 runs (101 atoms): 412 to 1,964 s each on one H100.", "searches for saddles and their ends with a learned potential, and not DFT, 4 runs (101 atoms): 408 to 500 s each on one shared H100.", "saddles from proposed paths, in r²SCAN at the searches' cutoff, in our DFT code, 2 runs (101 atoms): 358 to 371 s each on one H100.", "bands that could complete a lower chain, in r²SCAN at the searches' cutoff, in our DFT code, 4 runs (101 atoms): 68 to 119 s each on one H100.", "single points in r²SCAN, with the search for lower states, in our DFT code, 8 runs (100 to 101 atoms): 137 to 3,324 s each on 8 vCPUs (AMD EPYC 9755).", "single points in r²SCAN, then r²SCAN+rVV10, then PBEsol, with the search for lower states, in our DFT code, 5 runs (101 atoms): 575 to 1,525 s each on 8 vCPUs (AMD EPYC 9755).", "single points in HSE06, then DD-PBE0, with the search for lower states, in our DFT code, 5 runs (101 atoms): 49 to 117 s each on one H100.", "relaxations of the film with the guest taken out, in r²SCAN at the searches' cutoff, in our DFT code, 2 runs (100 atoms): 806 to 2,090 s each on 4 vCPUs (AMD EPYC 9755)."]}